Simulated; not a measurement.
{"formula": "Pd5AuGe", "space_group": "P4/mmm", "property": "surface energy and work function", "of": {"face": "(0 0 1)", "terminations": ["PdAu, with 2 Pd at 2.03 Å beneath it as cut", "2 Pd, with Ge at 1.47 Å beneath it as cut"]}, "method": {"name": "r²SCAN on a slab", "program": "dft", "known_error": "In our r²SCAN tests, work functions were 0.2 eV too low on average and up to 0.7 (37 faces of 16 crystals), and five elements' mean surface energies within 21% of measurement; compounds' are untested."}, "notes": ["The surface stress is rough: in our test on one face of a metal, it went from 0.8 to 1.9 N/m with the mesh and the thickness.", "The cut breaks 25.2 Pd–Au (2.84 Å) and 25.2 Pd–Pd (2.84 Å) bonds per nm², for the two new faces together.", "The slab's two sides differ, so its energy and stress are their means, and any pair of numbers is in the order of the terminations.", "The slab is bare and stoichiometric. A learned potential (PET-OMat) chose its cut and starting positions, from which r²SCAN relaxed it, with its middle held. A reconstruction may have been missed, and no other thickness was tried.", "The values leave out spin–orbit coupling."], "structure": {"cell": {"a": 3.985, "c": 6.999}, "sites": [["Pd", "1a", 0, 0, 0], ["Pd", "4i", 0, 0.5, 0.2897], ["Au", "1c", 0.5, 0.5, 0], ["Ge", "1b", 0, 0, 0.5]], "relaxed_in": "r²SCAN", "starting_structure": "a calculated one from the Alexandria database", "slab": {"atoms": 28, "thickness_A": 14.0, "surface_cell": {"a": 5.64, "b": 5.64, "gamma": 90.0}}}, "values": {"mean_surface_energy_J_per_m2": 1.43, "work_function_eV": [5.25, 4.85], "mean_tensile_surface_stress_averaged_over_directions_N_per_m": 1.9, "outer_atoms_move_out_from_slab_middle_A": [{"Pd": -0.05, "Au": -0.03}, {"Pd": -0.15}]}, "ground_state": {"method": "r²SCAN", "program": "dft", "energy_above_hull_meV_per_atom": 9, "magnetic_order": "none"}, "notes_on_the_results": {"notes": ["Relaxing doubles the face's cell."]}, "run_times": {"this_property": ["The learned potential PET-OMat, first guess at the structure, which DFT may not use (7 atoms): 7 s on 4 vCPUs (AMD EPYC).", "The learned potential PET-OMat, screening and relaxations of candidate slabs, 3 runs (at most 112 atoms): from 33 s (1 face) to 4.0 min (13 faces) on 16 vCPUs, summing to 5.2 min.", "r²SCAN relaxation in a fixed cell, 4 runs (cell with vacuum, 4 steps): from 24 s (28 atoms, 49 k-points) to 65 s (56 atoms, 30 k-points) on 16 vCPUs (AMD EPYC), summing to 2.9 min.", "r²SCAN single point, 6 runs: from 17 s (14 atoms, 10×10×10 k-mesh) to 81 s (56 atoms, 56 k-points, cell with vacuum) on 16 vCPUs (AMD EPYC), summing to 4.6 min.", "r²SCAN single point, 2 runs (7 atoms): 39 s (1,904 k-points) and 59 s (2,100 k-points) on 4 vCPUs (AMD EPYC).", "Together these used 3.5 vCPU-hours.", "These runs were for 4 cuts of its faces together."]}}